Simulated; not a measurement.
{"formula": "Fr2LiYbI6", "space_group": "Fm-3m", "property": "plasma frequency and Fermi velocity", "method": {"name": "r²SCAN+rVV10", "program": "The DFT code and BoltzTraP2 26.3.1", "known_error": "In our tests on 28 metals, its plasma frequencies missed the measured ones by 13% in the median and were mostly too high, most of all in the magnets Fe and FeSn, at 1.7 and 2.6 times the measured."}, "notes": ["BoltzTraP2 interpolated the bands from 146 irreducible k-points. The sums over the Fermi surface are at 300 K, without spin–orbit coupling, averaged over magnetic domains. The plasma frequency is Drude's, unscreened. All electrons are taken to have one mean free path λ, which isn't calculated. Correlations that make electrons heavier are left out.", "These are the figures of the magnetic order that is given, and can change much with that order.", "The remaining notes are on the crystal's structure and ground state.", "Nearly all the compounds of Fr from which the hull is built are copies of like elements' compounds, so a missing competing phase is likelier than usual.", "r²SCAN binds trivalent Yb too weakly, by about 0.6 eV for each Yb atom beyond its usual error, and divalent YbCl₂ by 0.4, in our tests against measurement. It also puts Yb's filled 4f levels too high, which narrows the gap of a compound of divalent Yb or closes it.", "r²SCAN+rVV10 can give a metal moments that are too large, or that the real one lacks, and can choose the wrong order."], "caution": "The crystal's structure or ground state is in some doubt; see the notes after the results.", "structure": {"cell": {"a": 11.854}, "sites": [["Fr", "8c", 0.25, 0.25, 0.25], ["Li", "4a", 0, 0, 0], ["Yb", "4b", 0.5, 0.5, 0.5], ["I", "24e", 0.2479, 0, 0]], "relaxed_in": "r²SCAN+rVV10", "starting_structure": "a guess, made by putting other elements into another crystal's structure, with its cell estimated from like compounds, by learned potentials and a fit to DFT's volumes"}, "values": {"plasma_frequency_eV": 0.71, "rms_fermi_velocity_1e5_m_per_s": 1.08, "resistivity_times_mean_free_path_1e-16_ohm_m2": 117, "spin_polarisation_of_current_percent": -61}, "ground_state": {"method": "r²SCAN+rVV10", "program": "dft", "energy_above_hull_meV_per_atom": 0, "magnetic_order": "ferromagnetic", "kind_of_order_is_decided_in_this_method": false}, "notes_on_the_results": {"notes": ["The mean plasma frequency is 0.32 eV for the majority spin and 0.64 eV for the minority spin, which add in squares. In these sums the two spins have 0.12 and 0.58 states per eV and atom, with root-mean-square velocities of 1.16 and 1.06 × 10⁵ m/s. With one relaxation time, the current's spin polarisation is 61%, in favour of the minority spin.", "The remaining notes are on the crystal's structure and ground state.", "The magnetic order is undecided, since the lowest states are too close to rank with confidence. The spins lie 8.3 Å or more apart and hardly couple, so they would be paramagnetic at all but the lowest temperatures.", "A distortion to a lower symmetry strains the crystal by up to 1.0%, which is averaged out in the structure that is given.", "With an open 4f shell on Yb, the crystal may really have a gap: in our tests r²SCAN left none in NaYbS₂, to which HSE06 gave 2.2 eV."]}, "run_times": {"this_property": ["r²SCAN+rVV10 single point with band energies, 5 runs (10 atoms, 6×6×6 k-mesh, spin-polarised): from 64 s (bands at 146 k-points) to 2.7 min (bands at 320 k-points) on 16 vCPUs, summing to 9.0 min.", "BoltzTraP2, band interpolation and Boltzmann transport, 3 runs (10 atoms, 13 bands): from 3 s (32 irreducible k-points) to 3 s (146 irreducible k-points) on 4 vCPUs, summing to 9 s.", "Together these used 2.4 vCPU-hours."]}}